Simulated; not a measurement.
{"formula": "Pd2InBi", "space_group": "Pbcm", "property": "relaxed structure and formation energy", "method": {"name": "r²SCAN", "program": "dft", "known_error": "On compounds other than oxides and halides in our tests, it missed measured formation enthalpies by 0.06 eV per atom and volumes by 1.6% on average. Its competing phases and elements may have used any of our builds. Put on one zero, their energies agreed within 0.13 meV per atom in nine of ten, but about one magnetic run in fifty ended in another state."}, "notes": ["A learned potential took the relaxation's first steps, and DFT finished it. No distortion of lower symmetry was looked for, except any that an order of spins or orbitals brings, so the crystal may be unstable against one.", "The values with spin–orbit coupling rest on a further run, with no atom moved. All the others leave it out. In our tests on four compounds of Pb, formation energies lay 0.12 eV per atom below measured enthalpies on average without the coupling, and 0.03 below with it.", "The hull is built from a list of measured and predicted phases of these elements, in the same method. Most of those were relaxed by a learned potential and then loosely by DFT, which in a few left the potential's cell as it was.", "In our tests the cohesive energies of 22 transition metals missed by 0.4 eV per atom on average, and a compound carries its elements' errors in proportion.", "Without spin–orbit coupling, which lowers free atoms of Tl, Pb, Bi and Po, the cohesive energy is too high.", "The states at the Fermi level are averaged over about 0.1 eV.", "A label such as Pd1 counts that element's sites, in the structure's order.", "The formation energy is relative to fcc Pd (ferromagnetic in r²SCAN, unlike the real metal; the moments lower that metal by about 10 meV per Pd atom), tetragonal In and rhombohedral Bi.", "Our list of phases has no other structure of this formula, so none was compared."], "structure": {"cell": {"a": 8.451, "b": 7.124, "c": 5.662}, "sites": [["Pd", "4c", 0.1132, 0.25, 0], ["Pd", "4c", 0.6309, 0.25, 0], ["In", "4d", 0.1259, 0.5866, 0.25], ["Bi", "4d", 0.3694, 0.088, 0.25]], "relaxed_in": "r²SCAN", "before_relaxation": {"source": "a calculated one from the Alexandria database", "space_group": "Pbcm", "cell": {"a": 8.486, "b": 7.217, "c": 5.719}, "sites": [["Pd", "4c", 0.1123, 0.25, 0], ["Pd", "4c", 0.6297, 0.25, 0], ["In", "4d", 0.127, 0.5843, 0.25], ["Bi", "4d", 0.3695, 0.0879, 0.25]]}}, "values": {"formation_energy_eV_per_atom": -0.396, "energy_above_hull_meV_per_atom": 51, "cohesive_energy_eV_per_atom": 3.62, "band_gap_eV": 0.0, "states_at_fermi_level_per_eV_per_atom": 0.39, "unenhanced_sommerfeld_coefficient_mJ_per_K2_per_mol_of_atoms": 0.92, "density_g_per_cm3": 10.46, "volume_Å3_per_atom": 21.31, "magnetic_order": "none", "formation_energy_with_spin_orbit_eV_per_atom": -0.364, "band_gap_with_spin_orbit_eV": 0.0, "states_at_fermi_level_with_spin_orbit_per_eV_per_atom": 0.41, "dimensions_of_bonding": 3, "is_polar": false, "nearest_neighbours_Å": {"Pd–In": 2.73, "Pd–Bi": 2.79}, "neighbours": {"Pd1": "4 In (2 at 2.73 and 2 at 2.79 Å), 2 Pd at 2.83 Å and 2 Bi at 2.83 Å", "Pd2": "2 In at 2.75 Å, 4 Bi (2 at 2.79 and 2 at 2.87 Å) and 2 Pd at 2.83 Å", "In": "6 Pd (2 at 2.73, 2 at 2.75 and 2 at 2.79 Å)", "Bi": "6 Pd (2 at 2.79, 2 at 2.83 and 2 at 2.87 Å)"}, "shortest_distances_of_other_pairs_Å": {"Bi–Bi": 3.65, "In–In": 3.67, "In–Bi": 3.71}, "lowest_mixture_of_other_formulas": [{"formula": "Pd13In9", "space_group": "P-3m1", "share_of_atoms": 0.611, "formation_energy_eV_per_atom": -0.588, "structure_is_by_analogy": true}, {"formula": "PdBi2", "space_group": "Fm-3m", "share_of_atoms": 0.333, "formation_energy_eV_per_atom": -0.214, "structure_is_from": "Alexandria"}, {"formula": "PdBi", "space_group": "P6_3/mmc", "share_of_atoms": 0.056, "formation_energy_eV_per_atom": -0.298, "structure_is_from": "the Materials Project"}], "energy_above_that_mixture_meV_per_atom": 51}, "notes_on_the_results": {"notes": ["The PdBi₂ in the mixture lies 18 meV per atom below a measured form, which is in space group C2/m (COD 9012855).", "No lower state came from starting with parallel spins."]}, "run_times": {"relaxation_and_ground_state": ["The learned potential PET-MAD, first guess at the structure, which DFT may not use (16 atoms): 15 s on 4 vCPUs (Intel Xeon).", "r²SCAN single point, 2 runs (16 atoms): 19 s (120 k-points, light settings) and 21 s (24 k-points, spin-polarised) on 4 vCPUs (Intel Xeon).", "r²SCAN single point, 3 runs (16 atoms): from 5 s to 14 s (both of those: 120 k-points, spin-polarised, light settings) on 16 vCPUs, summing to 30 s.", "r²SCAN relaxation (16 atoms, 120 k-points, 8 steps): 13 s on 16 vCPUs (AMD EPYC).", "r²SCAN single point with band energies (16 atoms, 120 k-points, bands at 150 k-points): 41 s on 16 vCPUs (Intel Xeon).", "r²SCAN single point with density of states (16 atoms, 60 k-points, 480-point k-mesh for the density of states): 16 s on 16 vCPUs (Intel Xeon).", "r²SCAN+SOC single point with density of states (16 atoms, 60 k-points, 480-point k-mesh for the density of states): 70 s on 16 vCPUs (Intel Xeon).", "Together these used 49 vCPU-minutes."]}}